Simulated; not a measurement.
{"formula": "Hg7SnP4Br6", "space_group": "P2_13", "property": "Bader charges", "method": {"name": "r²SCAN+rVV10, with Bader's analysis of the density", "program": "our DFT code", "known_error": "In our tests on over 100 crystals, our DFT code's and VASP's mean charges of an element differed by 0.01 e in the median, and by about 0.3 e at most, in perchlorates, where our DFT code's match a calculation with all the electrons."}, "notes": ["Sites are numbered by element in the order of the structure's list, and are given only where an element's atoms differ by 0.05 e or more.", "A Bader charge is not an oxidation state: in a salt it's usually smaller, and in an alloy it also counts how the atoms share the space.", "Our own script averages the atoms' charges, and gives any maximum of the density on a bond between two like atoms of a non-metal or metalloid to those atoms.", "The values leave out spin–orbit coupling.", "The remaining notes are on the crystal's structure and ground state.", "The gap in r²SCAN+rVV10 is typically 20 to 30% too narrow, by our tests."], "structure": {"cell": {"a": 12.534}, "sites": [["Hg", "4a", 0.0395, 0.0395, 0.0395], ["Hg", "12b", 0.0039, 0.752, 0.9301], ["Hg", "12b", 0.0765, 0.3204, 0.0961], ["Sn", "4a", 0.7605, 0.7605, 0.7605], ["P", "4a", 0.1493, 0.1493, 0.1493], ["P", "4a", 0.4305, 0.4305, 0.4305], ["P", "4a", 0.5309, 0.5309, 0.5309], ["P", "4a", 0.9299, 0.9299, 0.9299], ["Br", "12b", 0.0224, 0.7575, 0.6811], ["Br", "12b", 0.0564, 0.7979, 0.1907]], "relaxed_in": "r²SCAN+rVV10", "starting_structure": "a measured one from the Crystallography Open Database"}, "values": {"mean_charges_e": {"Hg": 0.39, "Sn": 1.13, "P": -0.09, "Br": -0.59}, "charges_of_unlike_sites_e": {"Hg1": 0.33, "Hg2": 0.4, "Hg3": 0.41, "P1": -0.11, "P2": -0.07, "P3": -0.04, "P4": -0.12}, "mean_basin_volumes_Å3": {"Hg": 25.6, "Sn": 23.4, "P": 20.3, "Br": 34.7}}, "ground_state": {"method": "r²SCAN+rVV10", "program": "our DFT code", "energy_above_hull_meV_per_atom": 0, "magnetic_order": "none"}, "run_times": {"this_property": ["Our DFT code, r²SCAN+rVV10 single point with Bader charges (72 atoms, 3×3×3 k-mesh): 1.9 min on 16 vCPUs (Intel Xeon)."]}}